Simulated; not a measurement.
{"series": "Ions by the loss of X from MoFX, in the gas", "what_changes": "the ligand X", "about": "These values are gathered from the members' own records, and the series may have further members that aren't given here. A pair of members is compared in the methods that have both. The methods disagree on it if two put it in opposite orders, each by more than any stated margin, and it's otherwise too close to tell if one is within that margin. Signs are counted likewise. A percentage is null where the mean size is within the margin. Agreement between methods doesn't show that they're right.", "quantities": [{"quantity": "the threshold at 0 K of dissociative attachment, with the electron on what is lost, in eV", "methods_and_checks": ["A threshold is the least energy that an electron has to bring for the parts at rest, with no barrier or resonance calculated, and a negative one means that the step gives out energy. Single points in PySCF, in a triple-zeta basis with diffuse functions (quadruple zeta for CCSD(T)), on ωB97X-D3(BJ) structures, with a shared spin–orbit shift and, unless the value is vertical, zero-point energy. A member may never have been made. Each ion has the lowest form that any start reached. Other isomers weren't searched for, and may lie lower. Thresholds of attachment aren't checked against measurements."], "members": [{"member": "e⁻ + MoCpF → MoF + Cp⁻ (X = Cp)", "ωB97M-V": 2.23, "PBE0-D3(BJ)": 2.18, "r²SCAN-D4": 2.06, "B2GP-PLYP-D3(BJ)": 2.44, "CCSD(T)": 2.36}, {"member": "e⁻ + MoHF → MoF + H⁻ (X = H)", "ωB97M-V": 1.83, "PBE0-D3(BJ)": 1.89, "r²SCAN-D4": 1.85, "B2GP-PLYP-D3(BJ)": 2.02, "CCSD(T)": 1.84}, {"member": "e⁻ + MoMeF → MoF + CH3⁻ (X = Me)", "ωB97M-V": 2.39, "PBE0-D3(BJ)": 2.48, "r²SCAN-D4": 2.44, "B2GP-PLYP-D3(BJ)": 2.49, "CCSD(T)": 2.37}, {"member": "e⁻ + MoF2 → MoF + F⁻ (X = F)", "ωB97M-V": 1.92, "PBE0-D3(BJ)": 1.9, "r²SCAN-D4": 1.96, "B2GP-PLYP-D3(BJ)": 1.92, "CCSD(T)": 1.91}, {"member": "e⁻ + MoFCl → MoF + Cl⁻ (X = Cl)", "ωB97M-V": 0.51, "PBE0-D3(BJ)": 0.52, "r²SCAN-D4": 0.5, "B2GP-PLYP-D3(BJ)": 0.6, "CCSD(T)": 0.53}, {"member": "e⁻ + MoF(NH2) → MoF + NH2⁻ (X = NH2, amido)", "ωB97M-V": 2.81, "PBE0-D3(BJ)": 2.89, "r²SCAN-D4": 2.84, "B2GP-PLYP-D3(BJ)": 2.91, "CCSD(T)": 2.83}, {"member": "e⁻ + MoF(OH) → MoF + OH⁻ (X = OH, hydroxo)", "ωB97M-V": 2.46, "PBE0-D3(BJ)": 2.49, "r²SCAN-D4": 2.5, "B2GP-PLYP-D3(BJ)": 2.5, "CCSD(T)": 2.45}], "agreement": {"margin": 0.05, "all methods": {"on_each_member's_sign": {"agree": 7, "disagree": 0}, "on_each_pair's_order": {"agree": 18, "disagree": 1, "too_close_to_tell": 2}}, "PBE0-D3(BJ) against ωB97M-V": {"on_each_member's_sign": {"agree": 7, "disagree": 0}, "on_each_pair's_order": {"agree": 19, "disagree": 0, "too_close_to_tell": 2}, "mean_difference": 0.0286, "mean_absolute_difference_as_percent_of_the_mean_size": 2.4, "mean_absolute_difference_in_changes_between_members_as_percent_of_their_mean_size": 7.8}, "r²SCAN-D4 against ωB97M-V": {"on_each_member's_sign": {"agree": 7, "disagree": 0}, "on_each_pair's_order": {"agree": 21, "disagree": 0}, "mean_difference": 0.0, "mean_absolute_difference_as_percent_of_the_mean_size": 2.5, "mean_absolute_difference_in_changes_between_members_as_percent_of_their_mean_size": 9.0}, "B2GP-PLYP-D3(BJ) against ωB97M-V": {"on_each_member's_sign": {"agree": 7, "disagree": 0}, "on_each_pair's_order": {"agree": 18, "disagree": 1, "too_close_to_tell": 2}, "mean_difference": 0.104, "mean_absolute_difference_as_percent_of_the_mean_size": 5.2, "mean_absolute_difference_in_changes_between_members_as_percent_of_their_mean_size": 10.9}, "CCSD(T) against ωB97M-V": {"on_each_member's_sign": {"agree": 7, "disagree": 0}, "on_each_pair's_order": {"agree": 20, "disagree": 0, "too_close_to_tell": 1}, "mean_difference": 0.02, "mean_absolute_difference_as_percent_of_the_mean_size": 1.6, "mean_absolute_difference_in_changes_between_members_as_percent_of_their_mean_size": 6.3}}}, {"quantity": "the threshold at 0 K of dissociative ionisation, in eV", "methods_and_checks": ["A threshold is the least energy that an electron has to bring for the parts at rest, with no barrier or resonance calculated, and a negative one means that the step gives out energy. Single points in PySCF, in a triple-zeta basis with diffuse functions (quadruple zeta for CCSD(T)), on ωB97X-D3(BJ) structures, with a shared spin–orbit shift and, unless the value is vertical, zero-point energy. A member may never have been made. Each ion has the lowest form that any start reached. Other isomers weren't searched for, and may lie lower. The check that follows covers only the members that are marked as within it. On 16 measured thresholds of dissociative ionisation (of halomethanes, three hydrides and three carbonyls), ωB97M-V is off by a mean of 0.25 eV (2.1%), which passes the limit of 3% that was set beforehand, as do its trends."], "members": [{"member": "e⁻ + MoCpF → MoF⁺ + Cp + 2 e⁻ (X = Cp)", "note": "CCSD(T) is unsure, since its triples move it by 0.61 eV for this value.", "ωB97M-V": 11.88, "PBE0-D3(BJ)": 11.96, "r²SCAN-D4": 12.01, "B2GP-PLYP-D3(BJ)": 12.18, "CCSD(T)": 12.18}, {"member": "e⁻ + MoHF → MoF⁺ + H + 2 e⁻ (X = H)", "ωB97M-V": 10.46, "PBE0-D3(BJ)": 10.52, "r²SCAN-D4": 10.79, "B2GP-PLYP-D3(BJ)": 10.43, "CCSD(T)": 10.57}, {"member": "e⁻ + MoMeF → MoF⁺ + CH3 + 2 e⁻ (X = Me)", "ωB97M-V": 10.3, "PBE0-D3(BJ)": 10.45, "r²SCAN-D4": 10.57, "B2GP-PLYP-D3(BJ)": 10.34, "CCSD(T)": 10.43}, {"member": "e⁻ + MoF2 → MoF⁺ + F + 2 e⁻ (X = F)", "ωB97M-V": 13.12, "PBE0-D3(BJ)": 13.16, "r²SCAN-D4": 13.51, "B2GP-PLYP-D3(BJ)": 13.18, "CCSD(T)": 13.27}, {"member": "e⁻ + MoFCl → MoF⁺ + Cl + 2 e⁻ (X = Cl)", "ωB97M-V": 11.96, "PBE0-D3(BJ)": 12.08, "r²SCAN-D4": 12.33, "B2GP-PLYP-D3(BJ)": 12.01, "CCSD(T)": 12.06}, {"member": "e⁻ + MoF(NH2) → MoF⁺ + NH2 + 2 e⁻ (X = NH2, amido)", "ωB97M-V": 11.34, "PBE0-D3(BJ)": 11.48, "r²SCAN-D4": 11.63, "B2GP-PLYP-D3(BJ)": 11.45, "CCSD(T)": 11.57}, {"member": "e⁻ + MoF(OH) → MoF⁺ + OH + 2 e⁻ (X = OH, hydroxo)", "ωB97M-V": 12.03, "PBE0-D3(BJ)": 12.12, "r²SCAN-D4": 12.37, "B2GP-PLYP-D3(BJ)": 12.14, "CCSD(T)": 12.24}], "agreement": {"margin": 0.05, "all methods": {"on_each_member's_sign": {"agree": 7, "disagree": 0}, "on_each_pair's_order": {"agree": 18, "disagree": 1, "too_close_to_tell": 2}}, "PBE0-D3(BJ) against ωB97M-V": {"on_each_member's_sign": {"agree": 7, "disagree": 0}, "on_each_pair's_order": {"agree": 20, "disagree": 0, "too_close_to_tell": 1}, "mean_difference": 0.0971, "mean_absolute_difference_as_percent_of_the_mean_size": 0.8, "mean_absolute_difference_in_changes_between_members_as_percent_of_their_mean_size": 4.3}, "r²SCAN-D4 against ωB97M-V": {"on_each_member's_sign": {"agree": 7, "disagree": 0}, "on_each_pair's_order": {"agree": 20, "disagree": 0, "too_close_to_tell": 1}, "mean_difference": 0.303, "mean_absolute_difference_as_percent_of_the_mean_size": 2.6, "mean_absolute_difference_in_changes_between_members_as_percent_of_their_mean_size": 8.4}, "B2GP-PLYP-D3(BJ) against ωB97M-V": {"on_each_member's_sign": {"agree": 7, "disagree": 0}, "on_each_pair's_order": {"agree": 19, "disagree": 1, "too_close_to_tell": 1}, "mean_difference": 0.0914, "mean_absolute_difference_as_percent_of_the_mean_size": 0.9, "mean_absolute_difference_in_changes_between_members_as_percent_of_their_mean_size": 9.7}, "CCSD(T) against ωB97M-V": {"on_each_member's_sign": {"agree": 7, "disagree": 0}, "on_each_pair's_order": {"agree": 20, "disagree": 1}, "mean_difference": 0.176, "mean_absolute_difference_as_percent_of_the_mean_size": 1.5, "mean_absolute_difference_in_changes_between_members_as_percent_of_their_mean_size": 7.5}}}, {"quantity": "the threshold at 0 K of dissociative attachment, with the electron on what remains, in eV", "methods_and_checks": ["A threshold is the least energy that an electron has to bring for the parts at rest, with no barrier or resonance calculated, and a negative one means that the step gives out energy. Single points in PySCF, in a triple-zeta basis with diffuse functions (quadruple zeta for CCSD(T)), on ωB97X-D3(BJ) structures, with a shared spin–orbit shift and, unless the value is vertical, zero-point energy. A member may never have been made. Each ion has the lowest form that any start reached. Other isomers weren't searched for, and may lie lower. Thresholds of attachment aren't checked against measurements."], "members": [{"member": "e⁻ + MoCpF → MoF⁻ + Cp (X = Cp)", "note": "The methods disagree on the spin of MoF⁻: the septet is lower in r²SCAN-D4, by up to 0.07 eV. The relaxed MoF⁻ is taken as the quintet in every method.", "ωB97M-V": 3.14, "PBE0-D3(BJ)": 3.27, "r²SCAN-D4": 3.13, "B2GP-PLYP-D3(BJ)": 3.49, "CCSD(T)": 3.23}, {"member": "e⁻ + MoHF → MoF⁻ + H (X = H)", "note": "The methods disagree on the spin of MoF⁻: the septet is lower in r²SCAN-D4, by up to 0.07 eV. The relaxed MoF⁻ is taken as the quintet in every method.", "ωB97M-V": 1.72, "PBE0-D3(BJ)": 1.83, "r²SCAN-D4": 1.92, "B2GP-PLYP-D3(BJ)": 1.73, "CCSD(T)": 1.62}, {"member": "e⁻ + MoMeF → MoF⁻ + CH3 (X = Me)", "note": "The methods disagree on the spin of MoF⁻: the septet is lower in r²SCAN-D4, by up to 0.07 eV. The relaxed MoF⁻ is taken as the quintet in every method.", "ωB97M-V": 1.56, "PBE0-D3(BJ)": 1.76, "r²SCAN-D4": 1.7, "B2GP-PLYP-D3(BJ)": 1.65, "CCSD(T)": 1.48}, {"member": "e⁻ + MoF2 → MoF⁻ + F (X = F)", "note": "The methods disagree on the spin of MoF⁻: the septet is lower in r²SCAN-D4, by up to 0.07 eV. The relaxed MoF⁻ is taken as the quintet in every method.", "ωB97M-V": 4.38, "PBE0-D3(BJ)": 4.47, "r²SCAN-D4": 4.63, "B2GP-PLYP-D3(BJ)": 4.48, "CCSD(T)": 4.31}, {"member": "e⁻ + MoFCl → MoF⁻ + Cl (X = Cl)", "note": "The methods disagree on the spin of MoF⁻: the septet is lower in r²SCAN-D4, by up to 0.07 eV. The relaxed MoF⁻ is taken as the quintet in every method.", "ωB97M-V": 3.22, "PBE0-D3(BJ)": 3.39, "r²SCAN-D4": 3.46, "B2GP-PLYP-D3(BJ)": 3.31, "CCSD(T)": 3.11}, {"member": "e⁻ + MoF(NH2) → MoF⁻ + NH2 (X = NH2, amido)", "note": "The methods disagree on the spin of MoF⁻: the septet is lower in r²SCAN-D4, by up to 0.07 eV. The relaxed MoF⁻ is taken as the quintet in every method.", "ωB97M-V": 2.6, "PBE0-D3(BJ)": 2.78, "r²SCAN-D4": 2.76, "B2GP-PLYP-D3(BJ)": 2.76, "CCSD(T)": 2.62}, {"member": "e⁻ + MoF(OH) → MoF⁻ + OH (X = OH, hydroxo)", "note": "The methods disagree on the spin of MoF⁻: the septet is lower in r²SCAN-D4, by up to 0.07 eV. The relaxed MoF⁻ is taken as the quintet in every method.", "ωB97M-V": 3.29, "PBE0-D3(BJ)": 3.42, "r²SCAN-D4": 3.5, "B2GP-PLYP-D3(BJ)": 3.45, "CCSD(T)": 3.29}], "agreement": {"margin": 0.05, "all methods": {"on_each_member's_sign": {"agree": 7, "disagree": 0}, "on_each_pair's_order": {"agree": 18, "disagree": 1, "too_close_to_tell": 2}}, "PBE0-D3(BJ) against ωB97M-V": {"on_each_member's_sign": {"agree": 7, "disagree": 0}, "on_each_pair's_order": {"agree": 20, "disagree": 0, "too_close_to_tell": 1}, "mean_difference": 0.144, "mean_absolute_difference_as_percent_of_the_mean_size": 5.1, "mean_absolute_difference_in_changes_between_members_as_percent_of_their_mean_size": 4.2}, "r²SCAN-D4 against ωB97M-V": {"on_each_member's_sign": {"agree": 7, "disagree": 0}, "on_each_pair's_order": {"agree": 20, "disagree": 0, "too_close_to_tell": 1}, "mean_difference": 0.17, "mean_absolute_difference_as_percent_of_the_mean_size": 6.1, "mean_absolute_difference_in_changes_between_members_as_percent_of_their_mean_size": 8.4}, "B2GP-PLYP-D3(BJ) against ωB97M-V": {"on_each_member's_sign": {"agree": 7, "disagree": 0}, "on_each_pair's_order": {"agree": 19, "disagree": 1, "too_close_to_tell": 1}, "mean_difference": 0.137, "mean_absolute_difference_as_percent_of_the_mean_size": 4.8, "mean_absolute_difference_in_changes_between_members_as_percent_of_their_mean_size": 10.1}, "CCSD(T) against ωB97M-V": {"on_each_member's_sign": {"agree": 7, "disagree": 0}, "on_each_pair's_order": {"agree": 20, "disagree": 1}, "mean_difference": -0.0357, "mean_absolute_difference_as_percent_of_the_mean_size": 2.4, "mean_absolute_difference_in_changes_between_members_as_percent_of_their_mean_size": 7.5}}}]}